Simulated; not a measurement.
{"formula": "La6BiP2Te3", "space_group": "C2/m", "property": "relaxed structure and formation energy", "method": {"name": "r²SCAN+rVV10", "program": "dft"}, "notes": ["A learned potential took the relaxation's first steps, and DFT finished it. No distortion of lower symmetry was looked for, except any that an order of spins or orbitals brings, so the crystal may be unstable against one.", "The values with spin–orbit coupling rest on a further run, with no atom moved. All the others leave it out.", "The hull is built from a list of measured and predicted phases of these elements, in the same method. Most of those were relaxed by a learned potential and then loosely by DFT, which in a few left the potential's cell as it was.", "Without spin–orbit coupling, which lowers free atoms of Tl, Pb, Bi and Po, the cohesive energy is too high.", "The states at the Fermi level are averaged over about 0.1 eV.", "A label such as La1 counts that element's sites, in the structure's order.", "The formation energy is relative to double hcp La, rhombohedral Bi, black P (measured enthalpies usually start from red P or else from white P, which lies higher) and trigonal Te.", "Our list of phases has no other structure of this formula, so none was compared."], "structure": {"cell": {"a": 19.668, "b": 4.446, "c": 9.079, "beta": 104.25}, "sites": [["La", "4i", 0.1702, 0, 0.1139], ["La", "4i", 0.175, 0, 0.5663], ["La", "4i", 0.4869, 0, 0.7424], ["Bi", "2a", 0, 0, 0], ["P", "4i", 0.3309, 0, 0.6634], ["Te", "2c", 0, 0, 0.5], ["Te", "4i", 0.3383, 0, 0.1664]], "relaxed_in": "r²SCAN+rVV10", "before_relaxation": {"source": "a calculated one from the Alexandria database", "space_group": "C2/m", "cell": {"a": 19.735, "b": 4.455, "c": 9.107, "beta": 104.31}, "sites": [["La", "4i", 0.1708, 0, 0.1147], ["La", "4i", 0.1754, 0, 0.566], ["La", "4i", 0.4862, 0, 0.7414], ["Bi", "2a", 0, 0, 0], ["P", "4i", 0.3307, 0, 0.6632], ["Te", "2c", 0, 0, 0.5], ["Te", "4i", 0.3386, 0, 0.1668]]}}, "values": {"formation_energy_eV_per_atom": -1.79, "energy_above_hull_meV_per_atom": 18, "cohesive_energy_eV_per_atom": 5.33, "band_gap_eV": 0.0, "states_at_fermi_level_per_eV_per_atom": 0.38, "unenhanced_sommerfeld_coefficient_mJ_per_K2_per_mol_of_atoms": 0.89, "density_g_per_cm3": 6.42, "volume_Å3_per_atom": 32.06, "magnetic_order": "none", "formation_energy_with_spin_orbit_eV_per_atom": -1.786, "band_gap_with_spin_orbit_eV": 0.0, "states_at_fermi_level_with_spin_orbit_per_eV_per_atom": 0.38, "dimensions_of_bonding": 3, "is_polar": false, "nearest_neighbours_Å": {"La–P": 2.97, "La–Te": 3.18, "La–Bi": 3.19}, "neighbours": {"La1": "2 P at 3.01 Å, 3 Te (1 at 3.22 and 2 at 3.35 Å) and 1 Bi at 3.25 Å", "La2": "3 P (1 at 2.98 and 2 at 3.03 Å) and 3 Te (1 at 3.34 and 2 at 3.35 Å) [LaP₃Te₃ octahedron, angles 83 to 94°]", "La3": "1 P at 2.97 Å, 3 Te (2 at 3.18 and 1 at 3.33 Å) and 2 Bi at 3.19 Å [LaPTe₃, with angles of 85, 89, 95 and 180°]", "Bi": "6 La (4 at 3.19 and 2 at 3.25 Å) [octahedron, angles 83 to 97°]", "P": "6 La at 2.97 to 3.03 Å", "Te1": "6 La (4 at 3.18 and 2 at 3.34 Å)", "Te2": "6 La (1 at 3.22, 1 at 3.33 and 4 at 3.35 Å)"}, "lowest_mixture_of_other_formulas": [{"formula": "La2PTe", "space_group": "R-3m", "share_of_atoms": 0.667, "formation_energy_eV_per_atom": -1.913, "structure_is_from": "Alexandria"}, {"formula": "La2BiTe", "space_group": "I4_1/amd", "share_of_atoms": 0.333, "formation_energy_eV_per_atom": -1.598, "structure_is_from": "Alexandria"}], "energy_above_that_mixture_meV_per_atom": 18}, "notes_on_the_results": {"notes": ["Through its 2 P and 3 Te, La1 shares edges with 8 La, and corners with 9 La (La–P/Te–La 91 to 177°). Through its 3 P and 3 Te, La2 shares edges with 12 La, and corners with 6 La (La–P/Te–La 173 to 180°). Through its 1 P and 3 Te, La3 shares edges with 5 La, and corners with 10 La (La–P/Te–La 89 to 180°). That count leaves out Bi.", "No lower state came from starting with parallel spins. The first, coarse run had moments, which died in the relaxation."], "on_the_method": {"known_error": "On compounds with a large volume per atom in our tests, it missed measured formation enthalpies by 0.06 eV per atom and volumes by 1.7% on average. Its competing phases and elements may have used any of our builds. Put on one zero, their energies agreed within 0.13 meV per atom in nine of ten, but about one magnetic run in fifty ended in another state."}}, "run_times": {"relaxation_and_ground_state": ["The learned potential PET-MAD, first guess at the structure, which DFT may not use (12 atoms): 9 s on 4 vCPUs (Intel Xeon).", "r²SCAN+rVV10 single point (12 atoms, 24 k-points, spin-polarised): 31 s on 4 vCPUs (AMD EPYC).", "r²SCAN+rVV10 single point, 4 runs (12 atoms): from 9 s (96 k-points, light settings) to 22 s (270 k-points) on 16 vCPUs (AMD EPYC), summing to 60 s.", "r²SCAN+rVV10 relaxation, 2 runs (12 atoms, 108 k-points, spin-polarised, 5 steps): 39 to 43 s each on 16 vCPUs (AMD EPYC).", "r²SCAN+rVV10 single point with band energies (12 atoms, 135 k-points, bands at 196 k-points): 26 s on 16 vCPUs (AMD EPYC).", "r²SCAN+rVV10 single point with density of states (12 atoms, 80 k-points, 640-point k-mesh for the density of states): 22 s on 16 vCPUs (AMD EPYC).", "r²SCAN+rVV10+SOC single point with density of states (12 atoms, 80 k-points, 640-point k-mesh for the density of states): 1.8 min on 16 vCPUs (AMD EPYC).", "Together these used 82 vCPU-minutes."]}}